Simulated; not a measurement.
{"formula": "SrAl2", "space_group": "Imma", "property": "core-level shift in X-ray photoemission", "of": {"line": "Sr 3d", "reference": "strontium, in space group 225"}, "method": {"name": "r²SCAN without spin–orbit coupling, with a core electron lifted to the Fermi level on one atom in a supercell of 24 atoms, and the valence electrons relaxed (ΔSCF). Our own script subtracts the reference crystal's result", "program": "VASP 6.6.1", "known_error": "In our tests on 43 lines of metals it missed the measured shifts by 0.3 eV on average, and Pd's and Pt's in intermetallics were about 0.6 too high."}, "notes": ["A positive shift is a higher binding energy than the reference's. The initial-state part is from the level's depth in the ground state, and the screening part is positive where the hole is screened less well than in the reference. Satellites, vibrations and surfaces are left out.", "The level's depth is from the crystal's own cell, and the screening part from two runs of the supercell with the same settings, with the hole and without. There the hole's atom is a species of its own, and the others may have softer PAW files.", "The reference was calculated at its measured structure."], "caution": "The crystal's structure or ground state is in some doubt; see the notes after the results.", "structure": {"cell": {"a": 4.805, "b": 7.934, "c": 7.906}, "sites": [["Sr", "4e", 0, 0.25, 0.0509], ["Al", "8h", 0, 0.0691, 0.6609]], "relaxed_in": "r²SCAN", "starting_structure": "a calculated one from the Materials Project"}, "values": {"binding_energy_from_the_fermi_level_eV": 133.28, "binding_energy_shift_eV": -0.92, "initial_state_part_eV": -1.02, "screening_part_eV": 0.1, "counted_from": "the Fermi level", "reference_counted_from": "the Fermi level"}, "ground_state": {"method": "r²SCAN", "program": "our DFT code", "energy_above_hull_meV_per_atom": 0, "magnetic_order": "none"}, "notes_on_the_results": {"notes": ["The remaining notes are on the crystal's structure and ground state.", "Only estimates put some other structures of this formula higher, so one may still be lower. They rest partly on a stored DFT result in VASP's r²SCAN, shifted by a fit to the scale of our DFT code's r²SCAN, and partly on a structure that a learned potential relaxed, and DFT didn't."]}, "run_times": {"this_property": ["VASP, r²SCAN ground state with its core levels, 2 runs: 19 s (1 atom, 16×16×16 k-mesh) and 48 s (6 atoms, 640 k-points) on 16 vCPUs.", "VASP, r²SCAN ΔSCF core-level binding energy from a ground state and a core-hole run, 2 runs: 2.5 min (24 atoms, 45 k-points) and 13 min (27 atoms, 16 k-points) on 16 vCPUs (Intel Xeon).", "Together these used 4.4 vCPU-hours.", "Its runs, timed or not, include those on its reference."]}}